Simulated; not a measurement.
{"formula": "BaLu2O4", "space_group": "Pnma", "property": "point defect", "of": {"defect": "N on O's site", "site": ["O", "4c", 0.2908, 0.25, 0.8461]}, "method": {"name": "r²SCAN supercell at one k-point, searched from several starting structures in PBEsol, corrected for its size, and set against HSE06's band edges", "program": "VASP 6.6.1, with our DFT code for the band edges and the permittivity, and pydefect 0.10.1 for the correction", "known_error": "Twenty-four acceptors' levels were 0.26 eV from measured ones on average, and mostly too deep; formation energies were 0.5 eV off for Schottky and Frenkel pairs, nearly all in halides, and a like calculation of neutral oxygen vacancies was 0.8 eV off."}, "notes": ["Each charge's spin was chosen at a k-point that splits degenerate levels, and in PBEsol unless another came close there, so a higher one may be the true one. Only the nearest neighbours are listed, so longer bonds may be left out. An element's sites are numbered in the order in which the structure lists them.", "The remaining notes are on the crystal's structure and ground state.", "The gap in r²SCAN is typically 20 to 30% too narrow, by our tests."], "caution": "Some of these results are doubtful; see the notes after them.", "structure": {"cell": {"a": 10.299, "b": 3.379, "c": 11.93}, "sites": [["Ba", "4c", 0.2463, 0.25, 0.1499], ["Lu", "4c", 0.0724, 0.25, 0.3897], ["Lu", "4c", 0.0782, 0.25, 0.8921], ["O", "4c", 0.07, 0.25, 0.5738], ["O", "4c", 0.2908, 0.25, 0.8461], ["O", "4c", 0.3866, 0.25, 0.5179], ["O", "4c", 0.4804, 0.25, 0.2825]], "relaxed_in": "r²SCAN", "starting_structure": "a calculated one from the Materials Project"}, "values": {"stable_charges": null, "transition_levels": null, "formation_energy_with_fermi_level_at_valence_band_top_eV": null, "formation_energy_with_fermi_level_in_mid_gap_eV": null}, "ground_state": {"method": "r²SCAN", "program": "our DFT code", "energy_above_hull_meV_per_atom": 0, "magnetic_order": "none"}, "notes_on_the_results": {"notes": ["Charges from +3 to −1 were calculated, in a supercell of 84 atoms whose images lie 10.1 Å apart. There, at one mean-value k-point, away from Γ, VASP relaxed 105 defect structures with PBEsol, and then, with r²SCAN, the best at each charge that the defect held. A relaxation stops, often at its first step in the second functional, once it is predicted to gain under 4 meV more in the first or 8 meV in the second, and that gain is counted. One that runs out of steps may have up to 50 meV left. The size correction (after Kumagai and Oba) uses a static permittivity of 16.3 to 18.8 by axis. Each of three sites of O had its own search through the charges. The numbers here are for the site O2, on which the defect costs least in PBEsol at a charge of −1. Of the four sites that O has, only three were calculated.", "The band edges are HSE06's, by our DFT code, 4.7 eV apart. Aligned by the mean electrostatic potential, HSE06's valence-band top lies 0.92 eV below r²SCAN's, and its conduction-band bottom 0.28 eV above r²SCAN's, whose gap is 3.50 eV with the supercell's settings. Unless it is said below, a deep level stays put while those edges move, so its depth changes by that edge's shift.", "The defect's levels aren't settled, since r²SCAN puts Lu's 4f levels so high that they make much of the valence-band top, and would take a hole that belongs elsewhere.", "What follows is what came out all the same, and none of it is settled. As the Fermi level rises through the gap, the defect's charge goes from +3 to +1, then 0, then −1. (+3/+1) lies 0.72 eV above the valence-band top and 3.98 eV below the conduction-band bottom. It takes more than one electron at once (negative U), and there the charge +2 lies 0.19 eV higher. (+1/0) lies 1.04 eV above the valence-band top and 3.65 eV below the conduction-band bottom. (0/−1) lies 2.00 eV above the valence-band top and 2.70 eV below the conduction-band bottom.", "At a charge of −1, it has 3 Lu at 2.21 Å and 2 Ba at 2.85 Å, where O had 3 Lu at 2.26 Å and 2 Ba at 2.91 Å. At a charge of 0, with one unpaired electron and 74% of the atoms' spin on one N, it has 3 Lu at 2.32 Å and 2 Ba at 2.87 Å, where O had 3 Lu at 2.26 Å and 2 Ba at 2.91 Å. At a charge of +1, with two unpaired electrons and 61% of the atoms' spin on one N, it has 3 Lu at 2.37 Å and 2 Ba at 2.96 Å, where O had 3 Lu at 2.26 Å and 2 Ba at 2.91 Å. At a charge of +3, it has 2 O at 1.46 to 1.49 Å and 1 Lu at 2.29 Å, where O had 3 Lu at 2.26 Å and 2 Ba at 2.91 Å (of which 2 Ba are now 4.02 to 4.76 Å away and 2 Lu are now 2.53 to 3.33 Å away), and lies 1.8 Å off the site.", "Formation energy, not settled: 1.79 eV with the Fermi level in mid-gap (−0.33 eV at the valence-band top and −0.55 eV at the conduction-band bottom), under the conditions of growth that favour the defect most, with chemical potentials, counted from the elements at 0 K, of −1.03 eV for N and −4.37 eV for O, in equilibrium with N₂ gas at 1000 K and 1 bar, solid Ba₃Lu₄O₉ from the Materials Project and solid LuN from the Materials Project. Where the energy is below zero, the defect would form until it had moved the Fermi level.", "At a charge of 0 the defect can capture an electron from the conduction-band bottom, which frees 2.70 eV. Its luminescence isn't settled, since its levels aren't, so these numbers are only for information. The atoms then move, by 2.7 amu^½ Å in mass-weighted distance, and give 0.85 eV to phonons, so the emission peaks at 1.85 eV. Of that relaxation, 0.32 eV is the correction for the cell's size, mostly for the ions' polarisation beyond it. The motion and its forces are only those within the cell. By the forces that set off that motion, the phonons' mean energy is 44 meV, and so the Huang–Rhys factor is 19. That makes the band 0.45 eV wide at half its height in the cold, and 0.55 eV at 300 K. The two states' parabolas cross 1.0 eV up, which is the classical barrier to capture without light. Any error in HSE06's gap passes into these energies.", "The levels on the other sites are only for information, and are from r²SCAN's energies, counted from HSE06's valence-band top. On O3 it costs 0.28 eV more in mid-gap, and has (+3/+2) at 0.51 eV; (+2/+1) at 1.13 eV; (+1/0) at 1.26 eV; (0/−1) at 2.24 eV, though that isn't settled. On O1 it costs 0.29 eV more in mid-gap, and has (+3/+2) at 0.93 eV; (+2/0) at 1.27 eV; (0/−1) at 2.20 eV, though that isn't settled. On O3 and O1 the levels aren't settled, since r²SCAN puts Lu's 4f levels so high that they make much of the valence-band top, and would take a hole that belongs elsewhere. So a lower state on another site may have been missed.", "The remaining notes are on the crystal's structure and ground state.", "Learned potentials relaxed some other structures of this formula and put them higher, and DFT didn't calculate them, so one may still be lower."]}, "run_times": {"this_property": ["Our DFT code, r²SCAN single point (28 atoms, 24 k-points): 40 s on 4 vCPUs (Intel Xeon Platinum 8259CL).", "Our DFT code, HSE06 single point with band energies (28 atoms, 12 k-points, bands at 3 k-points): 2.3 min on 16 vCPUs (AMD EPYC).", "Our DFT code, r²SCAN single point with band energies (28 atoms, 48 k-points, bands at 4 k-points): 24 s on 4 vCPUs (AMD EPYC 9R45).", "Our DFT code, r²SCAN DFPT Γ-point phonons, permittivity and Born charges with their ground state (28 atoms, 24 k-points, further k-points of its own for the field's response): 7 s on one H100 GPU.", "pydefect, finite-size charge corrections, 114 runs: 2 to 4 s each on 4 vCPUs, summing to 4.8 min.", "Its runs, timed or not, include those on the perfect crystal, and any on an element, but not those behind its hull of competing phases."]}}